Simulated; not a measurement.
{"material": "rutile TiO₂, as a (100) film at −1% biaxial strain", "wanted": "its permittivity, soft modes and gap, as a capacitor's dielectric", "series": ["rutile TiO₂, as a (hkl) film at −1% biaxial strain: the film's plane changes", "rutile TiO₂, as a (100) film under biaxial strain: the strain changes"], "method": "Plane-wave PAW DFT in VASP 6.6.1 (a patched build, r10), at 0 K and without spin, in a neutral periodic cell, Ti₈O₁₆. It has a cutoff of 600 eV, mostly the GW potentials, a correction for Pulay stress, and 16 k-points, moved a quarter of a step off Γ. The learned potential PET-MAD searched for distortions from 33 shaken starts, and PBEsol relaxed its lowest minimum. Each functional relaxed the atoms and the lattice itself, and went on downhill wherever a vibration at Γ was unstable, alone or with a strain, whose stiffness was taken from the learned potential. So only distortions with this cell's period were tried. The film is a bulk cell with no surfaces, which can stretch and shear out of its plane. Its strain is counted from the stress-free cell's lattice in the same functional, made tetragonal at its own volume, and is positive in tension. Force constants are by central differences: along all 69 directions in PBEsol, and along the soft and polar ones (15 in r²SCAN+rVV10 and 15 in the LDA) in the others, with PBEsol's between the rest. Optical permittivities and Born charges are by perturbation theory, which VASP doesn't have for meta-GGAs. So each permittivity that is labelled r²SCAN+rVV10 has that functional's structure and forces, but PBEsol's optical part and Born charges on that structure. For fields of 1 MV/cm, the atoms are relaxed at fixed strain under the field's forces on their zero-field Born charges, with the symmetry that the field leaves. Gaps are on a finer mesh through Γ. A hybrid's is for the r²SCAN+rVV10 structure, as PBEsol's gap there plus the hybrid's change from it on a coarse mesh. The dielectric-dependent hybrid is PBE0 with its share of exact exchange set to 1 over PBEsol's mean optical permittivity there. G₀W₀'s gap is likewise PBEsol's plus its change, from PBEsol's orbitals in the primitive cell, with full-frequency screening and the basis extrapolated from cutoffs of 250 and 400 eV.", "definitions": "Permittivities are relative and at fixed strain, for one domain with classical ions at 0 K, and have no part from moving walls, hopping defects or carriers. a, b and c are the conventional axes of the ideal rutile structure, as this cell deforms them. Where it shears them, values along a, b and c are along the three perpendicular directions that lie nearest to them. A mean is a third of the trace. A numerical range is for every force constant being 0.1 eV/Å² stiffer or softer, and a permittivity is given as over a value where a direction that carries a dipole is too flat to resolve. The permittivity between two fields is the change in electric displacement over the change in field, each applied to the relaxed cell. An axis's soft mode is the lowest transverse vibration that gives at least a tenth of the ions' permittivity along it, or else the one that gives most. Where several give about a tenth, a slight change in the forces can change which that is. Even with no strain, a film's plane can split equal vibrations, and so their share. A negative frequency is an imaginary one. A polar distortion is one that allows a polarisation which the ions on their ideal sites wouldn't, and may be only a dopant's off-centring. Shifts are from the nearest ideal sites, less the anions' mean shift. Their polarisation has no part from the electrons, and includes that of the atoms that move around a dopant or vacancy, which isn't ferroelectricity. Space groups hold within 0.012 Å, and coordinations are Hoppe's effective ones. A cell's framework is the bonds of the cations on Ti's sites, up to 1.3 times each one's mean length. The cell counts as its phase while it keeps most of the ideal framework's bonds, gains few others, and keeps roughly its shape, so it may be tilted, distorted, or rebuilt around a dopant.", "known_errors": ["Against measurements, where the first method is judged by marks that were set beforehand. In these checks alone, a cell with any polar distortion counts as having a 1/ε of 0, since none of the measured crystals is ferroelectric.", "1/ε of rutile, anatase, SnO₂ and GeO₂ at room temperature, in r²SCAN+rVV10, PBEsol and the LDA: 7 values are off by a mean 27%, 31% and 21%, or with signs −23%, −31% and −19% (mark 20%). That misses.", "1/ε of rutile, titanates and BaZrO₃ under 50 K, in r²SCAN+rVV10, PBEsol and the LDA: 6 values are off by a mean 32%, 49% and 31%, or with signs −27%, −49% and −2.7% (mark 20%). That misses.", "1/ε between undoped oxides or their axes, in r²SCAN+rVV10, PBEsol and the LDA: 20 changes are off by 23%, 24% and 26% of their mean size (mark 50%); the sign is right in 20, 20 and 20 of 20 (mark 80%). That passes. Scored again afterwards, with each polar cell's own permittivity: 20 changes are off by 24%, 26% and 26% of their mean size; the sign is right in 20, 19 and 20 of 20.", "Anatase's soft mode under strain, with no measurement on strained rutile, in r²SCAN+rVV10, PBEsol and the LDA: 3 changes are off by 113%, 121% and 62% of their mean size (mark 50%); the sign is right in 3, 3 and 3 of 3 (mark 100%). That misses.", "SrTiO₃'s permittivity between ±1 MV/cm at room temperature, from a fit that is probably extrapolated, and which of two directions in rutile a field lowers more, in r²SCAN+rVV10, PBEsol and the LDA: 1 value is off by 39%, 54% and 17%, or with signs 39%, 54% and 17% (mark 30%); the sign is right in 1, 1 and 1 of 1 (mark 100%). That misses.", "Undoped oxides' soft modes at room temperature, in r²SCAN+rVV10, PBEsol and the LDA: 11 values are off by a mean 17%, 27% and 15%, or with signs −14%, −27% and −9% (mark 15%). That misses.", "Lattice constants from rutile to RuO₂, IrO₂ and SnO₂, in r²SCAN+rVV10, PBEsol and the LDA: 6 changes are off by 10%, 17% and 16% of their mean size (mark 20%); the sign is right in 6, 6 and 6 of 6 (mark 100%). That passes.", "Undoped oxides' lattice constants at room temperature, in r²SCAN+rVV10, PBEsol and the LDA: 12 values are off by a mean 0.2%, 0.3% and 1.2%, or with signs −0.2%, −0.3% and −1.2% (mark 0.5%). That passes.", "Undoped oxides' optical permittivity, which for the first method is PBEsol's on its structure, in r²SCAN+rVV10, PBEsol and the LDA: 7 values are off by a mean 15%, 16% and 15%, or with signs 15%, 16% and 15% (mark 10%). That misses.", "Undoped oxides' gaps, mostly optical ones, in HSE06, the dielectric-dependent hybrid, r²SCAN+rVV10, PBEsol and the LDA: 18 values are off by a mean 8%, 6%, 29%, 42% and 40%, or with signs −2.6%, 3.0%, −29%, −42% and −40% (mark 10%); 11 changes are off by 38%, 20%, 38%, 48% and 43% of their mean size (mark 50%); the sign is right in 10, 11, 10, 9 and 10 of 11 (mark 80%). That passes.", "Undoped rutile TiO₂ is much too soft here. Its permittivity in r²SCAN+rVV10 is about 270 along a and 440 along c, against a measured 90 and 167 at room temperature, and 115 and 251 at 4 K (Samara and Peercy). So it probably turns polar too readily with strain or dopants. In PBEsol even the stress-free crystal distorts, by its vibration at (½, ½, ¼), which the real one doesn't.", "A ferroelectric cell's permittivity is that of one frozen domain. So a dopant or strain that makes it more polar can lower it here, and yet raise it at room temperature, by bringing the Curie point nearer. No such permittivity has a check against measurements.", "A finer k-mesh moved a soft mode's force constant by up to 0.1 eV/Å² in rutile, anatase and SrTiO₃, which is about 3% of a permittivity of 100, and 30% of one of 1,000. Equivalent axes can differ by as much. Four cases were repeated whole on finer meshes, which moved their gaps by under 1%.", "In the first 63 repeats in Quantum ESPRESSO, with other potentials, PBEsol's 1/ε differed by a median 3%. Soft crystals differed more: KTaO₃'s permittivity was about 330 here and 2,500 there, and BaO's 109 and 75.", "The learned potential slightly favours polar forms. Of the first 135 cells that were searched again from another seed, two ended lower, by 1 and 4 meV per formula unit. "], "doubts": ["Some of these results are doubtful; see the notes after them."], "static_permittivity_normal_to_the_film": {"r²SCAN+rVV10": 236, "PBEsol": 366, "LDA": 185}, "static_permittivity_along_a_b_c": {"r²SCAN+rVV10": [236, 176, 268], "PBEsol": [366, 238, 510], "LDA": [185, 140, 231]}, "mean_static_permittivity": {"r²SCAN+rVV10": 227, "PBEsol": 371, "LDA": 186}, "optical_permittivity_along_a_b_c": {"PBEsol on the r²SCAN+rVV10 structure": [7.41, 7.25, 8.82], "PBEsol": [7.36, 7.2, 8.82], "LDA": [7.45, 7.29, 8.84]}, "normal to the film": {"static_permittivity's_numerical_range": {"r²SCAN+rVV10": [222, 252], "PBEsol": [332, 407], "LDA": [176, 195]}, "permittivity_between_fields_of_±1_MV_per_cm": {"r²SCAN+rVV10": 198, "PBEsol": 246, "LDA": 167}, "polarisation_gained_in_each_field_uC_per_cm2": {"r²SCAN+rVV10": [17.47, 17.47], "PBEsol": [21.68, 21.68], "LDA": [14.72, 14.72]}, "energy_stored_in_each_field_J_per_cm3": {"r²SCAN+rVV10": [8.02, 8.02], "PBEsol": [9.0, 9.0], "LDA": [6.95, 6.95]}}, "soft_mode_along_a_b_c_per_cm": {"r²SCAN+rVV10": [118, 133, 137], "PBEsol": [93, 113, 99], "LDA": [132, 148, 150]}, "its_share_of_the_ions'_permittivity": {"r²SCAN+rVV10": [0.98, 0.98, 1.0], "PBEsol": [0.99, 0.98, 1.0], "LDA": [0.97, 0.96, 1.0]}, "the_cell's_lowest_and_highest_optical_vibration_per_cm": {"PBEsol": [15, 800]}, "gap_eV": {"r²SCAN+rVV10": 2.26, "PBEsol": 1.91, "LDA": 1.9, "HSE06": 3.45, "dielectric-dependent hybrid": 3.06, "G₀W₀": 3.57}, "dielectric-dependent_hybrid's_share_of_exact_exchange": 0.128, "space_group": {"r²SCAN+rVV10": "Pnnm", "PBEsol": "Pnnm", "LDA": "Pnnm"}, "a_b_c_A": {"r²SCAN+rVV10": [4.642, 4.538, 2.921], "PBEsol": [4.649, 4.547, 2.91], "LDA": [4.611, 4.506, 2.89]}, "angles_deg": {"r²SCAN+rVV10": [90.0, 90.0, 90.0], "PBEsol": [90.0, 90.0, 90.0], "LDA": [90.0, 90.0, 90.0]}, "volume_per_formula_unit_A3": {"r²SCAN+rVV10": 30.77, "PBEsol": 30.76, "LDA": 30.02}, "mean_polar_shift_of_Ti_along_a_b_c_A": {"r²SCAN+rVV10": [0.0, 0.0, 0.0], "PBEsol": [0.0, 0.0, 0.0], "LDA": [0.0, 0.0, 0.0]}, "as_a_film": {"normal_along_a_b_c": [1.0, 0.0, 0.0], "mean_stress_in_the_plane_GPa": {"r²SCAN+rVV10": -3.3, "PBEsol": -3.1, "LDA": -3.2}, "energy_over_the_stress-free_cell_meV_per_formula_unit": {"r²SCAN+rVV10": 6.3, "PBEsol": 6.0, "LDA": 5.9}}, "what_explains_them_in_r²SCAN+rVV10": {"by_element": {"Ti": {"mean_bond_A": 1.949, "shortest_bond_A": 1.937, "coordination": 6.0, "largest_shift_A": 0.0, "mean_PBEsol_born_charge_along_a_b_c_e": [6.34, 6.13, 7.65]}, "O": {"largest_shift_A": 0.04, "mean_PBEsol_born_charge_along_a_b_c_e": [-3.17, -3.06, -3.83]}}, "framework's_bonds": {"ideal": 48, "lost": 0, "new": 0}, "valence_edge": {"over_the_mean_potential_at_the_oxygen_cores_eV": 122.75, "elements'_shares": {"O": 0.96}}, "conduction_edge": {"over_the_mean_potential_at_the_oxygen_cores_eV": 125.01, "elements'_shares": {"Ti": 0.96}}}, "changes": {"from": "rutile TiO₂, as a (100) film at 0% biaxial strain", "1000 over the static permittivity normal to the film": {"r²SCAN+rVV10": 0.5, "PBEsol": -0.7, "LDA": 0.3, "methods_agree_on_the_sign": "no"}, "1000 over the mean static permittivity": {"r²SCAN+rVV10": 1.3, "PBEsol": 0.7, "LDA": 1.3, "methods_agree_on_the_sign": "yes"}, "the permittivity between fields of ±1 MV/cm normal to the film": {"r²SCAN+rVV10": -13.0, "PBEsol": -18.0, "LDA": -9.0, "methods_agree_on_the_sign": "yes"}, "the gap, in eV": {"r²SCAN+rVV10": 0.05, "PBEsol": 0.04, "LDA": 0.06, "HSE06": 0.05, "dielectric-dependent hybrid": 0.06, "methods_agree_on_the_sign": "yes"}}, "second_code": {"method": "PBEsol in Quantum ESPRESSO 7.5, with PseudoDojo's norm-conserving potentials at 100 Ry, on VASP's PBEsol structure and k-points. It has its own optical permittivity, Born charges and forces, with the ions free only along VASP's responses to fields. A negative inverse means that this structure is unstable there.", "1000_over_each_principal_static_permittivity": {"VASP": [2.0, 2.7, 4.2], "Quantum ESPRESSO": [2.3, 3.1, 4.6]}, "mean_optical_permittivity": {"VASP": 7.79, "Quantum ESPRESSO": 7.67}, "its_pressure_less_VASP's_GPa": -0.6}, "a_further_search": "A search three times as long as the first, from another seed, ended no more than 0.5 meV per formula unit lower in PBEsol.", "r²SCAN+rVV10_structure": {"cell_A": [[4.642, 4.538, 0.0], [4.642, -4.538, 0.0], [-4.642, 0.0, -5.842]], "fractional_positions": {"Ti": "0.3750 0.8750 0.7500; 0.1250 0.6250 0.2500; 0.8750 0.3750 0.7500; 0.2500 0.2500 0.5000; 0.6250 0.1250 0.2500; 0.0000 0.0000 0.0000; 0.7500 0.7500 0.5000; 0.5000 0.5000 0.0000", "O": "0.3809 0.1790 0.7500; 0.3691 0.5710 0.7500; 0.0540 0.7559 0.5000; 0.4460 0.7441 0.5000; 0.1191 0.3210 0.2500; 0.1309 0.9290 0.2500; 0.1960 0.4941 0.0000; 0.8691 0.0710 0.7500; 0.8809 0.6790 0.7500; 0.5540 0.2559 0.5000; 0.9460 0.2441 0.5000; 0.6309 0.4290 0.2500; 0.3040 0.0059 0.0000; 0.6960 0.9941 0.0000; 0.6191 0.8210 0.2500; 0.8040 0.5059 0.0000"}}, "notes_on_the_results": {"doubts": ["In PBEsol a vibration is so flat that the space group, and the directions of any tilts or polarisation, aren't settled."]}, "run_times": ["a search with the learned potential PET-MAD, 3 runs (24 atoms): 47 to 153 s each on 16 vCPUs (AMD EPYC, Intel Xeon).", "PBEsol permittivity and Born charges by perturbation theory in Quantum ESPRESSO (24 atoms): 1,834 s on 16 vCPUs (Intel Xeon).", "PBEsol forces on displaced atoms in Quantum ESPRESSO, 3 runs (24 atoms): 461 to 813 s each on 16 vCPUs (AMD EPYC, Intel Xeon)."]}